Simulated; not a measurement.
{"material": "amorphous B₅₀N₃₀Si₁₄H₆ at 2.748 g/cm³", "family": "covalent amorphous films", "design": {"base": "B", "second": "Si", "second_percent": 14, "third": "N", "third_percent": 30, "fourth": "H", "fourth_percent": 6, "packing": 96}, "nominal_atomic_percent": {"B": 50.0, "H": 6.0, "N": 30.0, "Si": 14.0}, "method": "One cell of this glass, which learned potentials quenched from the melt and DFT then relaxed. One cell's values scatter about the glass's. Springs hindered gas molecules from forming while it was hot, and where there is Si they also hinder any O from bonding to C or H. The density is an input. So fast a quench leaves far more dangling bonds than a real film has, and the composition may really crystallise or unmix. VASP then calculated the cells in r²SCAN+rVV10 at one k-point, without spin. A cell counts as relaxed if no force is over 0.15 eV/Å. A learned potential proposes how the ions follow a strain or a field, and directions in which it slides are pinned. That can leave one cell's modulus a fifth too high. The moduli are Voigt's averages, an upper bound. Neighbours are counted within 0.4 Å of the sum of their covalent radii but not across four-membered rings, and their means are over the atoms other than hydrogen. The mean bond length averages each kind of bond's median, and leaves out bonds to hydrogen. The formation energy is from the elements' crystals and molecules, whose runs had their own cutoff and k-meshes, with no correction. The electrons' responses are plain r²SCAN's. The spectrum is of independent electrons on a finer mesh, with the empty bands raised by HSE06's shift. The index is at 633 nm, from ε∞ in a finite field, with that spectrum's dispersion. A defect's absorption can pull a cell's index below √ε∞.", "check_against_measurements": {"summary": "Against measurements on deposited films, at their measured densities, this method's mean error, and its root-mean-square error in a change, were: Young's modulus 15% high and 31% (9 cases, and 4 with no value); index 31% high and 76% (10 cases, and 7 with no value); dielectric constant κ 4% low and 23% (13 cases, and 1 with no value). Over amorphous materials of all sorts, they were 1% high and 2% for 50 bond lengths, and 1% high and 13% for 53 coordination numbers. The index did no better than predicting no change. No formation energy or thermal conductivity was compared.", "properties": {"Young's modulus": {"bar": "missed, with an error in a change of 31%, against a bar of 22% and 143% for predicting no change", "least_change_taken_as_resolved": "37%"}, "dielectric constant κ": {"bar": "missed, with an error in a change of 23%, against a bar of 15% and 40% for predicting no change", "least_change_taken_as_resolved": "27%"}, "mean bond length": {"bar": "missed, with an error in a change of 2.7% among films, against a bar of 2% and 22% for predicting no change", "least_change_taken_as_resolved": "4%"}, "mean coordination number": {"bar": "missed, with an error in a change of 13% (15% among films), against a bar of 10% and 69% for predicting no change", "least_change_taken_as_resolved": "17%"}}, "failed": {"refractive index": "an error in a change of 76%, against a bar of 3.5% and 18% for predicting no change"}}, "atoms_in_the_cell": {"B": 51, "H": 6, "N": 31, "Si": 14}, "density_g_per_cm3": 2.748, "youngs_modulus_gpa": 321.934, "mean_coordination": 4.073, "mean_bond_length_angstrom": 1.714, "formation_energy_ev_per_atom": -0.407, "pressure_gpa": 5.098, "static_dielectric_constant": 13.549, "refractive_index": 2.998, "bulk_modulus_gpa": 192.03, "shear_modulus_gpa": 131.877, "electronic_dielectric_constant": 8.441, "hse06_gap_between_levels_at_gamma_ev": 1.08, "failures": [], "structure_from_the_learned_potential": {"cubic_cell_side_angstrom": 9.423, "positions_angstrom": {"B": [[1.166, 5.14, 7.397], [1.837, 5.189, 1.172], [3.92, 0.651, 4.639], [5.388, 7.972, 4.547], [0.144, 8.15, 3.389], [7.858, 3.0, 8.176], [0.934, 8.866, 5.477], [8.02, 5.248, 1.708], [4.587, 4.891, 0.495], [8.936, 8.104, 1.052], [5.452, 7.131, 5.953], [7.226, 0.662, 8.022], [0.516, 6.516, 8.068], [3.436, 3.944, 8.679], [1.972, 2.31, 1.569], [9.331, 1.594, 8.965], [3.15, 8.423, 6.848], [4.466, 7.356, 7.269], [0.303, 4.978, 1.978], [1.074, 3.751, 0.93], [5.279, 2.552, 5.454], [4.639, 3.119, 0.228], [9.068, 1.288, 6.402], [1.254, 0.647, 4.167], [5.174, 1.421, 0.296], [3.324, 9.189, 9.188], [7.549, 1.292, 1.312], [4.348, 1.162, 7.321], [1.361, 0.417, 7.837], [6.229, 7.905, 7.132], [0.561, 1.557, 1.986], [8.78, 5.886, 7.004], [3.483, 3.876, 2.843], [8.439, 6.558, 8.781], [4.765, 5.715, 6.561], [4.745, 3.873, 1.778], [3.501, 5.26, 1.87], [7.109, 8.388, 2.932], [3.074, 5.561, 0.102], [1.248, 7.833, 8.72], [2.056, 2.717, 9.339], [5.756, 1.524, 3.071], [2.6, 4.068, 4.236], [7.217, 9.407, 5.465], [4.956, 3.509, 7.784], [1.925, 8.346, 1.612], [8.269, 1.601, 3.869], [3.411, 5.628, 3.584], [2.585, 2.547, 3.115], [3.756, 2.375, 1.778], [1.745, 4.496, 8.935]], "H": [[1.025, 6.116, 1.463], [5.782, 3.815, 2.363], [6.785, 2.96, 8.742], [3.17, 6.605, 8.971], [5.667, 3.617, 5.12], [1.788, 7.015, 6.185]], "N": [[2.196, 7.858, 5.756], [8.05, 7.915, 9.367], [6.68, 8.637, 4.305], [8.072, 1.058, 5.268], [1.569, 8.17, 2.999], [0.692, 2.335, 6.08], [7.663, 5.525, 0.169], [6.833, 9.187, 6.939], [0.889, 8.192, 0.659], [3.519, 0.533, 6.251], [8.924, 1.424, 0.94], [7.14, 1.467, 2.709], [3.023, 3.482, 5.563], [5.071, 2.334, 6.905], [8.495, 8.214, 2.43], [5.67, 7.437, 8.469], [6.006, 8.188, 1.919], [1.304, 1.658, 8.589], [4.262, 0.715, 8.714], [4.783, 1.21, 1.92], [3.251, 8.649, 1.114], [5.12, 1.558, 4.408], [4.103, 8.653, 3.92], [5.783, 4.791, 7.409], [8.336, 1.564, 7.821], [0.512, 0.088, 6.773], [2.579, 1.367, 4.079], [2.33, 8.735, 8.186], [6.605, 0.748, 0.084], [0.201, 1.252, 3.339], [9.303, 8.047, 4.783]], "Si": [[7.489, 4.352, 6.776], [5.19, 5.837, 4.479], [6.024, 5.684, 8.956], [8.019, 3.632, 4.515], [0.759, 4.915, 3.944], [8.721, 6.486, 5.092], [4.491, 8.933, 2.227], [2.296, 1.952, 5.748], [3.041, 4.745, 6.752], [2.74, 7.427, 4.095], [7.248, 5.518, 3.528], [0.369, 4.004, 6.028], [6.482, 8.375, 0.294], [8.504, 3.781, 0.479]]}}, "structure_relaxed_by_dft": {"cubic_cell_side_angstrom": 9.423, "positions_angstrom": {"B": [[1.135, 5.126, 7.467], [1.876, 5.138, 1.178], [3.918, 0.681, 4.643], [5.372, 8.037, 4.596], [0.131, 8.227, 3.358], [7.91, 3.015, 8.257], [0.926, 8.896, 5.471], [7.984, 5.148, 1.555], [4.594, 4.835, 0.519], [8.929, 8.177, 1.022], [5.584, 7.038, 5.915], [7.263, 0.619, 8.043], [0.442, 6.542, 8.114], [3.501, 3.945, 8.681], [1.983, 2.249, 1.622], [9.335, 1.72, 8.923], [3.144, 8.42, 6.813], [4.496, 7.368, 7.16], [0.288, 4.953, 1.872], [1.174, 3.667, 0.952], [5.343, 2.515, 5.462], [4.55, 3.04, 0.327], [9.058, 1.318, 6.399], [1.253, 0.706, 4.174], [5.183, 1.396, 0.296], [3.343, 9.149, 9.165], [7.52, 1.269, 1.321], [4.37, 1.141, 7.321], [1.388, 0.427, 7.822], [6.336, 7.839, 7.098], [0.569, 1.534, 2.011], [8.84, 5.921, 6.947], [3.27, 4.117, 2.903], [8.449, 6.58, 8.903], [4.828, 5.67, 6.503], [4.604, 3.796, 1.864], [3.547, 5.312, 1.843], [7.094, 8.386, 2.925], [3.11, 5.546, 0.111], [1.24, 7.857, 8.684], [2.176, 2.644, 9.367], [5.733, 1.534, 3.058], [2.492, 4.146, 4.337], [7.24, 9.405, 5.476], [4.916, 3.542, 7.682], [1.918, 8.361, 1.578], [8.248, 1.637, 3.877], [3.468, 5.725, 3.582], [2.648, 2.581, 3.116], [3.695, 2.249, 1.686], [1.786, 4.407, 8.909]], "H": [[1.026, 6.065, 1.362], [5.6, 3.683, 2.53], [6.852, 2.966, 8.848], [3.167, 6.579, 8.963], [5.782, 3.575, 5.154], [1.73, 7.039, 6.175]], "N": [[2.167, 7.865, 5.736], [8.047, 7.986, 9.341], [6.639, 8.665, 4.301], [8.041, 1.091, 5.28], [1.563, 8.177, 2.968], [0.684, 2.376, 6.053], [7.516, 5.652, 0.185], [6.864, 9.161, 6.949], [0.887, 8.257, 0.627], [3.52, 0.541, 6.243], [8.896, 1.544, 0.956], [7.117, 1.459, 2.708], [3.015, 3.522, 5.605], [5.086, 2.323, 6.911], [8.478, 8.273, 2.4], [5.643, 7.41, 8.411], [5.984, 8.127, 1.917], [1.335, 1.654, 8.595], [4.291, 0.678, 8.703], [4.775, 1.155, 1.911], [3.264, 8.595, 1.087], [5.111, 1.571, 4.405], [4.102, 8.641, 3.94], [5.802, 4.762, 7.381], [8.336, 1.562, 7.82], [0.532, 0.129, 6.761], [2.596, 1.411, 4.09], [2.353, 8.726, 8.15], [6.618, 0.726, 0.102], [0.185, 1.246, 3.348], [9.291, 8.107, 4.753]], "Si": [[7.571, 4.388, 6.895], [5.231, 5.742, 4.482], [5.974, 5.668, 8.944], [8.04, 3.627, 4.502], [0.625, 4.933, 3.863], [8.777, 6.517, 5.033], [4.484, 8.889, 2.218], [2.29, 1.965, 5.764], [3.027, 4.821, 6.784], [2.701, 7.451, 4.08], [7.292, 5.514, 3.456], [0.435, 4.061, 5.99], [6.459, 8.335, 0.283], [8.625, 3.499, 0.665]]}}, "run_times": ["melt and quenches on learned NEPs in LAMMPS, and an anneal on PET-MAD-S 1.6, 6 runs (102 to 107 atoms): 5,019 to 6,619 s each on 4 vCPUs (AMD EPYC).", "r²SCAN+rVV10 relaxation in VASP, 6 runs (102 to 107 atoms): 607 to 1,612 s each on 16 vCPUs (AMD EPYC).", "r²SCAN response to a field in VASP, 4 runs (102 to 107 atoms): 777 to 1,302 s each on 16 vCPUs (AMD EPYC).", "r²SCAN+rVV10 force constants in VASP, 3 runs (102 to 105 atoms): 652 to 979 s each on 16 vCPUs (AMD EPYC).", "r²SCAN+rVV10 elastic constants in VASP, 6 runs (102 to 107 atoms): 498 to 1,426 s each on 16 vCPUs (AMD EPYC, Intel Xeon).", "HSE06 levels in VASP, 4 runs (102 to 107 atoms): 45 to 70 s each on 16 vCPUs (AMD EPYC, Intel Xeon).", "r²SCAN optical spectrum in VASP, 4 runs (102 to 107 atoms): 193 to 351 s each on 16 vCPUs (AMD EPYC, Intel Xeon).", "r²SCAN+rVV10 force constants in VASP, with no result: 715 s on 16 vCPUs (AMD EPYC)."]}